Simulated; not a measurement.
{"formula": "LaPdPt", "space_group": "Imma", "property": "Bader charges", "method": {"name": "r²SCAN, with Bader's analysis of the density", "program": "our DFT code", "known_error": "In our tests on over 100 crystals, our DFT code's and VASP's mean charges of an element differed by 0.01 e in the median, and by about 0.3 e at most, in perchlorates, where our DFT code's match a calculation with all the electrons."}, "notes": ["A Bader charge is not an oxidation state: in a salt it's usually smaller, and in an alloy it also counts how the atoms share the space.", "Our own script averages the atoms' charges, and gives any maximum of the density on a bond between two like atoms of a non-metal or metalloid to those atoms.", "Electrons between the atoms, as in an electride, count as an atom's unless the density has a maximum there.", "The values leave out spin–orbit coupling."], "values": {"mean_charges_e": {"La": 1.46, "Pd": -0.53, "Pt": -0.94}, "mean_basin_volumes_Å3": {"La": 20.2, "Pd": 18.4, "Pt": 21.2}}, "structure": {"cell": {"a": 5.5, "b": 5.549, "c": 7.845}, "sites": [["La", "4e", 0, 0.25, 0.6263], ["Pd", "4c", 0.25, 0.25, 0.25], ["Pt", "4a", 0, 0, 0]], "relaxed_in": "r²SCAN", "starting_structure": "a calculated one from the Alexandria database"}, "ground_state": {"method": "r²SCAN", "program": "our DFT code", "energy_above_hull_meV_per_atom": 47, "magnetic_order": "none"}, "run_times": {"this_property": ["Our DFT code, r²SCAN single point with Bader charges (6 atoms, 9×9×9 k-mesh): 23 s on 4 vCPUs (AMD EPYC)."]}}